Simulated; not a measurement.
{"formula": "Sc4Te4Se", "space_group": "C2/m", "property": "electric field gradients and quadrupole couplings", "method": {"name": "r²SCAN+rVV10", "program": "dft", "known_error": "In our tests on 74 crystals, 83 quadrupole couplings of various elements lay typically 10% from the measured ones, and within 25% four times in five, though small ones can be far off."}, "notes": ["The gradients are for atoms at rest. Vzz is the tensor's principal value of largest size. A coupling is the size of eQVzz/h, for the isotope's tabulated quadrupole moment Q (Stone, IAEA, INDC(NDS)-0833, 2021). A site's number counts its element's sites in the structure's order.", "Spin–orbit coupling is left out, which can move the gradients at and beside Te. In our tests it moved some heavy elements' by next to nothing, and Bi's in Bi₂Se₃ by over half."], "caution": "Some of these results are doubtful; see the notes after them.", "values": {"sites": {"Sc1": {"Vzz_1e21_V_per_m2": 1.21, "asymmetry": 0.39, "Vzz_axis": "along its bonds to Se and Te", "isotope": "45Sc", "quadrupole_coupling_size_MHz": 6.42, "highest_NQR_line_MHz": 1.35}, "Sc2": {"Vzz_1e21_V_per_m2": -1.71, "asymmetry": 0.16, "Vzz_axis": "towards a neighbouring Te", "isotope": "45Sc", "quadrupole_coupling_size_MHz": 9.12, "highest_NQR_line_MHz": 1.95}, "Te1": {"Vzz_1e21_V_per_m2": -6.27, "asymmetry": 0.38}, "Te2": {"Vzz_1e21_V_per_m2": 4.38, "asymmetry": 0.1}, "Se": {"Vzz_1e21_V_per_m2": -1.56, "asymmetry": 0.63}}}, "structure": {"cell": {"a": 13.486, "b": 4.03, "c": 9.951, "beta": 120.02}, "sites": [["Sc", "4i", 0.1933, 0, 0.2946], ["Sc", "4i", 0.4088, 0, 0.0919], ["Te", "4i", 0.1946, 0, 0.7972], ["Te", "4i", 0.4024, 0, 0.5967], ["Se", "2a", 0, 0, 0]], "relaxed_in": "r²SCAN+rVV10", "starting_structure": "a calculated one from the Alexandria database"}, "ground_state": {"method": "r²SCAN+rVV10", "program": "dft", "energy_above_hull_meV_per_atom": 33, "magnetic_order": "none"}, "notes_on_the_results": {"notes": ["At Te1, Te2 and Se, a coarser mesh of k-points may change the gradient by up to a quarter, or by 0.04 × 10²¹ V/m² where it is small."]}, "run_times": {"this_property": ["r²SCAN+rVV10 single point with electric field gradients, 2 runs (9 atoms): 35 s (1,701 k-points) and 38 s (864 k-points) on 16 vCPUs."]}}